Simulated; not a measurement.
{"formula": "CaMg(AsO4)F", "space_group": "C2/c", "property": "point defect", "of": {"defect": "Cl on O's site", "site": ["O", "8f", 0.179, 0.438, 0.9231]}, "method": {"name": "HSE06 supercell at one k-point, with the atoms held where r²SCAN left them after a search in PBEsol, and corrected for its size", "program": "VASP 6.6.1, with our DFT code for the band gap and the permittivities, and pydefect 0.10.1 for the correction", "known_error": "Twenty donors' levels were 0.13 eV from measured ones on average, but the eight deeper than 0.1 eV were 0.3 off and the worst 1.2."}, "notes": ["Charges from +1 to −1 were calculated, in a supercell of 80 atoms whose images lie 10.0 Å apart. There, at one mean-value k-point, away from Γ, VASP relaxed eleven defect structures with PBEsol, and then, with r²SCAN, the best at each charge that the defect held. A relaxation stops, often at its first step in the second functional, once it is predicted to gain under 4 meV more in the first or 8 meV in the second, and that gain is counted. One that runs out of steps may have up to 50 meV left. The size correction (after Kumagai and Oba) uses a static permittivity of 7.9 to 15.1 by axis. Of two sites it is on the one that is lowest at a charge of +1, by 0.41 eV in PBEsol. Its other charges were started only there, and on another site its levels may differ.", "Only the nearest neighbours are listed, so longer bonds may be left out.", "The remaining notes are on the crystal's structure and ground state.", "The gap in r²SCAN is typically 20 to 30% too narrow, by our tests."], "caution": "Some of these results are doubtful; see the notes after them.", "values": {"host_band_gap_eV": 6.32, "stable_charges": [1, -1], "transition_levels": [{"charges": "+1/-1", "above_valence_band_eV": 4.14, "below_conduction_band_eV": 2.18}]}, "structure": {"cell": {"a": 6.698, "b": 8.944, "c": 7.066, "beta": 113.42}, "sites": [["Ca", "4e", 0, 0.3322, 0.25], ["Mg", "4a", 0, 0, 0], ["As", "4e", 0, 0.6787, 0.25], ["O", "8f", 0.1133, 0.2151, 0.6203], ["O", "8f", 0.179, 0.438, 0.9231], ["F", "4e", 0, 0.0818, 0.25]], "relaxed_in": "r²SCAN", "starting_structure": "a measured one from the Crystallography Open Database"}, "ground_state": {"method": "r²SCAN", "program": "our DFT code", "energy_above_hull_meV_per_atom": 0, "magnetic_order": "none"}, "notes_on_the_results": {"notes": ["VASP then ran HSE06 on three of the defect's structures and on the perfect cell, with the atoms held. Those are the states that were stable in r²SCAN or might become so, and the hybrid hasn't tested any other charge. The valence-band top is the perfect cell's highest level, moved by r²SCAN's step from its k-point to the true top, and the gap of 6.3 eV is HSE06's by our DFT code.", "As the Fermi level rises through the gap, the defect's charge goes from +1 to −1. (+1/−1) lies 4.14 eV above the valence-band top and 2.18 eV below the conduction-band bottom. It takes more than one electron at once (negative U), and there the charge 0 lies 0.30 eV higher.", "Counting from the valence-band top, the study from r²SCAN's energies, in the same gap, has (+1/−1) at 4.07 eV.", "At a charge of +1, it has 1 As at 2.23 Å, 1 Mg at 2.54 Å and 2 Ca at 2.81 to 3.03 Å, where O had 1 As at 1.69 Å, 1 Mg at 2.07 Å and 2 Ca at 2.45 to 3.14 Å, and lies 0.4 Å off the site. At a charge of −1, it has 1 Mg at 2.36 Å, 2 Ca at 2.68 to 2.74 Å and 1 F at 2.79 Å, where O had 1 As at 1.69 Å, 1 Mg at 2.07 Å, 1 Ca at 2.45 Å and 1 F at 2.77 Å (of which 1 As is now 3.05 Å away), and lies 0.4 Å off the site, and one As atom has moved 1.2 Å away from the defect's site.", "HSE06 often makes so wide a gap too narrow, by a few tenths of an eV or, in the widest, by over 2 eV, so levels may lie further from one edge or both than is given, and one just inside the true gap may be missed."]}, "run_times": {"this_property": ["Our DFT code, r²SCAN single point (16 atoms, 48 k-points): 9 s on 4 vCPUs (AMD EPYC).", "Our DFT code, HSE06 single point (16 atoms, 30 k-points): 32 s on 16 vCPUs (AMD EPYC).", "Our DFT code, r²SCAN single point with band energies (16 atoms, 120 k-points, bands at 4 k-points): 16 s on 4 vCPUs (AMD EPYC).", "Our DFT code, r²SCAN DFPT Γ-point phonons, permittivity and Born charges with their ground state (16 atoms, 48 k-points, further k-points of its own for the field's response): 23 s on 16 vCPUs (AMD EPYC).", "pydefect, finite-size charge corrections, 12 runs: 2 to 3 s each on 4 vCPUs, summing to 28 s.", "Its runs, timed or not, include those on the perfect crystal, and the semilocal search for the defect's structures."]}}